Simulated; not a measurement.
{"formula": "ScCuAg", "space_group": "P4/nmm", "property": "relaxed structure and formation energy", "method": {"name": "r²SCAN", "program": "dft", "known_error": "On alloys and other crystals with few anions or none in our tests, it missed measured formation enthalpies by 0.05 eV per atom and volumes by 1.5% on average. Its competing phases and elements may have used any of our builds. Put on one zero, their energies agreed within 0.13 meV per atom in nine of ten, but about one magnetic run in fifty ended in another state."}, "notes": ["A learned potential took the relaxation's first steps, and DFT finished it. No distortion of lower symmetry was looked for, except any that an order of spins or orbitals brings, so the crystal may be unstable against one.", "The hull is built from a list of measured and predicted phases of these elements, in the same method. Most of those were relaxed by a learned potential and then loosely by DFT, which in a few left the potential's cell as it was.", "In our tests the cohesive energies of 22 transition metals missed by 0.4 eV per atom on average, and a compound carries its elements' errors in proportion.", "The states at the Fermi level are averaged over about 0.1 eV.", "The formation energy is relative to hcp Sc (ferromagnetic in r²SCAN, unlike the real metal; the moments lower that metal by about 40 meV per Sc atom), fcc Cu and fcc Ag.", "Our list of phases has no other structure of this formula, so none was compared."], "values": {"formation_energy_eV_per_atom": -0.25, "energy_above_hull_meV_per_atom": 19, "cohesive_energy_eV_per_atom": 3.85, "band_gap_eV": 0.0, "states_at_fermi_level_per_eV_per_atom": 0.34, "unenhanced_sommerfeld_coefficient_mJ_per_K2_per_mol_of_atoms": 0.8, "density_g_per_cm3": 7.16, "volume_Å3_per_atom": 16.74, "magnetic_order": "none", "dimensions_of_bonding": 3, "is_polar": false, "nearest_neighbours_Å": {"Sc–Cu": 2.65, "Ag–Ag": 2.86}, "neighbours": {"Sc": "5 Cu (1 at 2.65 and 4 at 2.76 Å), 5 Ag (4 at 2.87 and 1 at 3.11 Å) and 4 Sc at 3.40 Å", "Cu": "5 Sc (1 at 2.65 and 4 at 2.76 Å), 4 Cu at 2.73 Å and 1 Ag at 2.92 Å", "Ag": "4 Ag at 2.86 Å, 5 Sc (4 at 2.87 and 1 at 3.11 Å) and 1 Cu at 2.92 Å"}, "lowest_mixture_of_other_formulas": [{"formula": "ScAg2", "space_group": "I4/mmm", "share_of_atoms": 0.5, "formation_energy_eV_per_atom": -0.292, "structure_is_from": "the Materials Project"}, {"formula": "ScCu2", "space_group": "I4/mmm", "share_of_atoms": 0.5, "formation_energy_eV_per_atom": -0.245, "structure_is_from": "the Materials Project"}], "energy_above_that_mixture_meV_per_atom": 19}, "structure": {"origin_choice": 2, "cell": {"a": 3.402, "c": 8.678}, "sites": [["Sc", "2c", 0.25, 0.25, 0.2309], ["Cu", "2c", 0.25, 0.25, 0.9257], ["Ag", "2c", 0.25, 0.25, 0.5892]], "relaxed_in": "r²SCAN", "before_relaxation": {"source": "a calculated one from the Open Quantum Materials Database", "space_group": "P4/nmm", "origin_choice": 2, "cell": {"a": 3.425, "c": 8.694}, "sites": [["Sc", "2c", 0.25, 0.25, 0.2318], ["Cu", "2c", 0.25, 0.25, 0.9251], ["Ag", "2c", 0.25, 0.25, 0.5894]]}}, "notes_on_the_results": {"notes": ["No lower state came from starting with parallel spins."]}, "run_times": {"relaxation_and_ground_state": ["The learned potential PET-MAD, first guess at the structure, which DFT may not use (6 atoms): 14 s on 4 vCPUs (AMD EPYC).", "r²SCAN single point, 5 runs (6 atoms): from 8 s (300 k-points, light settings) to 10 s (800 k-points) on 4 vCPUs (AMD EPYC), summing to 47 s.", "r²SCAN relaxation (6 atoms, 384 k-points, 5 steps): 19 s on 4 vCPUs (AMD EPYC).", "r²SCAN single point with band energies (6 atoms, 432 k-points, bands at 205 k-points): 19 s on 4 vCPUs (AMD EPYC).", "Together these used 6.6 vCPU-minutes."]}}